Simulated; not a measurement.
{"formula": "K2PuNb3O12", "space_group": "R-3m", "property": "magnetic ground state among collinear orders", "method": {"name": "r²SCAN+U (U = 1 eV on Pu)", "program": "dft", "known_error": "Our tests don't give its error for the magnetic order of a compound of Np or Pu, and it can choose the wrong order, or give one to a crystal that really has none."}, "notes": ["The moments are spins alone, and a site's is that within a sphere whose radius is about 0.4 of its atom's shortest bond.", "A label such as O2 counts that element's sites, in the structure's order.", "The values with spin–orbit coupling rest on a further run, with no atom moved and the spins started along c. All the others leave it out. A small change in an actinide's spin doesn't show that the coupling matters little.", "The moments on plutonium are the spins alone, without the orbital moment, which opposes the spin and is usually as large or larger. The real moments on plutonium, and their order, may be quite different, or they may vanish."], "caution": "Some of these results are doubtful; see the notes after them.", "structure": {"cell": {"a": 7.367, "c": 18.683}, "sites": [["K", "6c", 0, 0, 0.3996], ["Pu", "3a", 0, 0, 0], ["Nb", "9d", 0.5, 0, 0.5], ["O", "18h", 0.1262, 0.8738, 0.1856], ["O", "18h", 0.1277, 0.8723, 0.9386]], "relaxed_in": "r²SCAN+U (U = 1 eV on Pu)", "starting_structure": "a calculated one from the Alexandria database"}, "values": {"magnetic_order": "antiferromagnetic", "kind_of_order_is_decided_in_this_method": true, "net_moment_μB_per_formula_unit": 0.0, "site_moments_μB": {"Pu": [1.25, -1.25], "O2": [0.07, -0.07]}, "with_spin_orbit": {"sizes_of_spin_moments_μB": {"Pu": 1.15}}, "without_it_on_the_same_k_points": {"sizes_of_spin_moments_μB": {"Pu": 1.25}}, "list_of_orders": [{"order": "the ground state's order (spins opposed in none of the Pu–Pu pairs at 7.37 Å and all at 7.54 Å)", "energy_meV_per_magnetic_atom": -2.4}, {"order": "spins opposed in 2/3 of the Pu–Pu pairs at 7.37 Å and 2/3 at 7.54 Å", "energy_meV_per_magnetic_atom": -1.7}, {"order": "spins opposed in 2/3 of the Pu–Pu pairs at 7.37 Å and 1/3 at 7.54 Å", "energy_meV_per_magnetic_atom": -0.8}, {"order": "parallel spins", "energy_meV_per_magnetic_atom": 0}]}, "ground_state": {"method": "r²SCAN+U", "program": "dft", "energy_above_hull_meV_per_atom": 110}, "notes_on_the_results": {"notes": ["By their coarse meshes of k-points, the list's energies can be several meV off.", "Spins are parallel out to 7.37 Å, and opposed in all of the Pu–Pu pairs at 7.54 Å and in all at 10.54 Å. The spins form alternating (001) layers, 6.2 Å apart. With its spins parallel, the net moment is 1.00 μB per formula unit, which counts the spin outside the spheres too.", "This is the lowest state found from five collinear starts. The list's distances and energies, per Pu, are from rougher runs with fewer k-points, on the structure relaxed from parallel spins. With the full k-points, and relaxed only where that promised a gain, this state lies 2.4 meV per Pu below parallel spins. Relaxing this order promised next to no gain, so its structure is the one to which the parallel start relaxed. The list leaves out the state without moments, which lies at +963.", "The electrons with a U may settle in several states, and this is the lowest that a search found in this cell."]}}